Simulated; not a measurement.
{"formula": "La4Ge2SeS", "space_group": "P2/m", "property": "band gap", "method": {"name": "HSE06, without phonons or spin–orbit coupling", "program": "dft", "known_error": "In our tests HSE06 closed several narrow gaps, of up to 0.3 eV, and an optical one of 0.75 eV. A zero can also be false where the real crystal has a lower symmetry."}, "notes": ["The calculation keeps the crystal's symmetry, so it could miss a gap that needs orbitals or charges to order, or atoms to pair."], "caution": "The crystal's structure or ground state is in some doubt; see the notes after the results.", "values": {"band_gap_eV": 0.0}, "structure": {"cell": {"a": 7.505, "b": 4.351, "c": 7.533, "beta": 109.52}, "sites": [["La", "2m", 0.2434, 0, 0.7443], ["La", "2n", 0.246, 0.5, 0.252], ["Ge", "1a", 0, 0, 0], ["Ge", "1f", 0, 0.5, 0.5], ["Se", "1e", 0.5, 0.5, 0], ["S", "1g", 0.5, 0, 0.5]], "relaxed_in": "r²SCAN+rVV10", "starting_structure": "a calculated one from the Alexandria database"}, "ground_state": {"method": "r²SCAN+rVV10", "program": "dft", "energy_above_hull_meV_per_atom": 28, "band_gap_eV": 0.0, "magnetic_order": "none"}, "notes_on_the_results": {"notes": ["The valence and conduction bands overlap, by at least 0.30 eV.", "The remaining notes are on the crystal's structure and ground state.", "The ground state's bands, in r²SCAN+rVV10, touch or overlap only slightly, and that functional can close a real gap."]}, "run_times": {"this_property": ["HSE06 single point with band energies (8 atoms, 54 k-points, bands at 13 k-points): 27 s on 16 vCPUs (AMD EPYC)."]}}